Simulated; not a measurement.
{"formula": "Na2CdSiO4", "space_group": "I-4", "property": "band gap", "method": {"name": "HSE06, without phonons or spin–orbit coupling, but for the values that name the coupling", "program": "dft", "known_error": "In our tests on crystals other than halides to which it gave 4 to 6 eV, HSE06 missed 14 measured band gaps by 0.4 eV on average, nearly always too narrow, and 28 edges of absorption by as much, either way."}, "notes": ["Coordinates of k are in the reciprocal axes of the conventional cell."], "values": {"band_gap_eV": 4.11, "gap_type": "indirect", "valence_top_at": "zone-boundary point k = (0.5, 0.5, 0)", "conduction_bottom_at": "Γ", "least_direct_gap_eV": 4.61, "least_direct_gap_at": "Γ", "band_gap_with_spin_orbit_eV": 4.1}, "structure": {"cell": {"a": 5.03, "c": 8.642}, "sites": [["Na", "2a", 0, 0, 0], ["Na", "2c", 0, 0.5, 0.25], ["Cd", "2b", 0, 0, 0.5], ["Si", "2d", 0, 0.5, 0.75], ["O", "8g", 0.1853, 0.3012, 0.6446]], "relaxed_in": "r²SCAN", "starting_structure": "a calculated one from the Alexandria database"}, "ground_state": {"method": "r²SCAN", "program": "dft", "energy_above_hull_meV_per_atom": 23, "band_gap_eV": 2.99, "magnetic_order": "none"}, "notes_on_the_results": {"notes": ["The gap with spin–orbit coupling is HSE06's, less the 0.01 eV that the coupling takes from the gap in r²SCAN on this structure."]}, "run_times": {"this_property": ["HSE06 single point with band energies (8 atoms, 75 k-points, bands at 4 k-points): 29 s on 16 vCPUs (Intel Xeon).", "r²SCAN+SOC single point with band energies (8 atoms, 75 k-points, with a search for the band edges over many further k-points): 23 s on 16 vCPUs (Intel Xeon).", "Together these used 14 vCPU-minutes.", "Of these, the runs added for a study of the band edges with spin–orbit coupling (methods run: r²SCAN+SOC) used 6.1 vCPU-minutes.", "A calculation may also rest on runs that weren't added for it."]}}